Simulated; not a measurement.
{"formula": "CaBiGaB2O7", "space_group": "Cmm2", "property": "electronic permittivity and Born charges", "method": {"name": "HSE06 perturbation theory, with the ions held, on the structure from r²SCAN", "program": "dft", "known_error": "In our tests of HSE06 on 19 crystals without moments, the electronic permittivity was typically 2% from the measured one, and at worst 35% too low."}, "notes": ["The indices and the reflectance, at normal incidence, hold well below the gap and above the vibrations, and the polarisability is by Clausius and Mossotti's relation. A single permittivity is a mean over directions, and the single index and the reflectance follow from the mean electronic permittivity. The principal indices are listed lowest first, and the birefringence is their spread.", "Tensors have x along a and y in the plane of a and b, and a Born tensor is that of the atom at its site's listed position, with a row for each direction of the field. An element's sites are numbered in the structure's order.", "The structure's stability wasn't tested in HSE06.", "The values leave out spin–orbit coupling.", "The remaining notes are on the crystal's structure and ground state.", "With spin–orbit coupling a gap in r²SCAN is usually too narrow, so it needn't be nearer the real one than the gap without."], "caution": "Some of these results are doubtful; see the notes after them.", "values": {"electronic_permittivity": 3.74, "refractive_index": 1.94, "principal_refractive_indices": [1.888, 1.952, 1.965], "birefringence": 0.077, "reflectance_below_the_gap": 0.102, "electronic_polarisability_Å3_per_formula_unit": 15.0, "electronic_permittivity_tensor": [[3.86, 0, 0], [0, 3.57, 0], [0, 0, 3.81]], "born_charges_e": [{"site": "Ca", "mean": 2.53, "tensor": [[2.5, 0, 0], [0, 2.81, -0.2], [0, -0.26, 2.27]]}, {"site": "Bi", "mean": 4.54, "tensor": [[5.05, 0, -0.38], [0, 3.77, 0], [-0.55, 0, 4.81]]}, {"site": "Ga", "mean": 3.02, "tensor": [[2.76, -0.62, 0], [-0.53, 3.53, 0], [0, 0, 2.77]]}, {"site": "B1", "mean": 2.66, "tensor": [[2.79, 0, 0.47], [0, 2.1, 0], [-0.24, 0, 3.08]]}, {"site": "B2", "mean": 2.48, "tensor": [[2.41, 0, 0], [0, 1.84, -0.34], [0, 0.46, 3.18]]}, {"site": "O1", "mean": -2.23, "tensor": [[-3.61, 0, 0], [0, -1.29, 0], [0, 0, -1.78]]}, {"site": "O2", "mean": -2.26, "tensor": [[-2.13, 0, 0], [0, -2.34, 0], [0, 0, -2.3]]}, {"site": "O3", "mean": -2.18, "tensor": [[-2.29, 0, -0.75], [0, -1.35, 0], [-0.58, 0, -2.89]]}, {"site": "O4", "mean": -2.21, "tensor": [[-1.95, 0, 0], [0, -1.76, 0.24], [0, 0.26, -2.93]]}, {"site": "O5", "mean": -2.12, "tensor": [[-2.23, 0.4, -0.18], [0.36, -2.11, -0.21], [-0.1, -0.38, -2.04]]}, {"site": "O6", "mean": -2.17, "tensor": [[-1.97, 0.07, 0.47], [0.15, -2.44, -0.33], [0.52, -0.31, -2.09]]}]}, "structure": {"cell": {"a": 10.483, "b": 10.482, "c": 4.794}, "sites": [["Ca", "4e", 0, 0.1622, 0], ["Bi", "4d", 0.3326, 0, 0.0084], ["Ga", "4c", 0.25, 0.25, 0.5054], ["B", "4d", 0.1311, 0, 0.4488], ["B", "4e", 0, 0.3646, 0.5611], ["O", "2a", 0, 0, 0.3476], ["O", "2b", 0, 0.5, 0.6568], ["O", "4d", 0.1448, 0, 0.7445], ["O", "4e", 0, 0.3501, 0.2695], ["O", "8f", 0.1146, 0.3068, 0.7131], ["O", "8f", 0.1923, 0.1141, 0.2986]], "relaxed_in": "r²SCAN", "starting_structure": "a calculated one from the Materials Project"}, "ground_state": {"method": "r²SCAN", "program": "dft", "energy_above_hull_meV_per_atom": 2, "magnetic_order": "none"}, "notes_on_the_results": {"notes": ["Those differ slightly, which adds to the error of any difference between the runs, and can by itself fail a check.", "The field's k-mesh was a little too coarse. So HSE06's response is corrected by two thirds of the change that r²SCAN shows from that mesh to a converged one, since HSE06's electronic permittivity changed by about that share in our tests. Uncorrected, the mean electronic permittivity is 3.70.", "The remaining notes are on the crystal's structure and ground state.", "Without spin–orbit coupling, a wide gap in r²SCAN of an oxide of Bi is typically within about 10% of the measured edge of absorption."]}, "run_times": {"this_property": ["HSE06 single point (24 atoms, 8 k-points): 14 s on 16 vCPUs (AMD EPYC).", "HSE06 DFPT permittivity and Born charges with their ground state (24 atoms, 8 k-points): 6.5 min on 16 vCPUs (AMD EPYC).", "r²SCAN DFPT permittivity and Born charges with their ground state (24 atoms, 8 k-points): 1.8 min on 4 vCPUs (AMD EPYC).", "r²SCAN DFPT permittivity and Born charges with their ground state (24 atoms, 45 k-points, further k-points of its own for the field's response): 19 s on 16 vCPUs (AMD EPYC).", "Together these used 2.0 vCPU-hours."]}}